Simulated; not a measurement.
{"material": "amorphous Si₀.₆Al₀.₄O₁.₈ on monolayer MoSe₂", "family": "amorphous insulators on monolayer channels", "design": {"channel": "MoSe2", "host": "Si", "guest": "Al", "share": 0.4, "nitrogen": 0}, "what": "one periodic stack of amorphous Si₀.₆Al₀.₄O₁.₈ and monolayer MoSe₂, with two interfaces", "formula": "Al20Mo12H8O94Se24Si30", "method": "A stack is periodic, with one perfect trigonal prismatic sheet of 12 formula units between the two faces of a film of the insulator. The film was melted and quenched alone by the learned potential PET-MAD, with every mass set to 25 u, and four hydrogens on each face, which extra anions balance (two H₂O in an oxide). Restraints kept it within 21 Å, the anions apart, and each hydrogen on an anion near its face. That potential, with D3's dispersion, laid the sheet on the film and set the stack's height. Then r²SCAN+rVV10 relaxed its atoms for up to about eight steps at Γ, and r²SCAN at one other k-point lined up the sheet and the film's middle by the potentials at their atoms. The insulator's edges are medians over 6 cells of the glass alone, which PET-MAD quenched and r²SCAN relaxed. They are from PBE0 with 1/ε∞ of exact exchange, in one snapshot of PET-MAD's zero-point and 300 K vibrations. The sheet is cut from the 2H crystal, as r²SCAN+rVV10 relaxes that. Its edges are the free sheet's in HSE06, each moved as spin–orbit coupling moves r²SCAN's. The code is our DFT code, but for the crystal, the spin–orbit shifts and the glass's ε∞, which are VASP's.", "check_against_measurements": {"summary": "This method failed its check, against 20 barriers for holes by photoemission on MoS₂ and WS₂ of one or more layers. A change of insulator was 1.31 eV off (root mean square), where 0.5 was allowed and predicting no change gives 1.28. The values were 1.0 eV off, and the worst, one each of TiO₂ and ZnO, 2.5 eV. Three changes of channel on silica were 0.95 eV off, against 0.57. Six conduction edges by internal photoemission were from 0.4 eV too low to 1.4 eV too high. These figures are from before hydrogen was tethered to the anions in the melt. The channel's gap, which the barrier for electrons subtracts, is unchecked, as are the density, the permittivity and the bonds.", "properties": {}}, "caveats": ["The barriers rest on the dipoles of the film's faces, which the potential and the assumed amount of hydrogen set, and the standard errors leave that out. The potential feels no long-range field, and nothing keeps a film unpolarised. So a stack's barriers are for the film's middle, between faces whose own can differ by 2 eV. An insulator that is grown on a sheet may meet it quite differently, and its screening of the sheet's gap isn't included.", "A stack has a gap if r²SCAN gives it over 0.3 eV at its one k-point. The others are averaged in, and the mean is unsound if they are the majority.", "By our own rule, a cell is partly crystallised if its cations' strongest Bragg peak is over half a perfect crystal's. Glassy ones have 0.15 to 0.4 of it, and some lie between.", "The hybrid's gaps of these glasses can miss those of real films by about 2 eV either way. Silica's is 9.9 eV against a measured 8.9 (Afanas'ev and Stesmans, 2000).", "The quick quench leaves defects in some films, such as molecules of water, or silicon with under four anions."], "this_stack": {"electron_barrier_ev": 1.93, "hole_barrier_ev": 4.976, "r2scan_gap_at_one_k_point_ev": 1.999}, "mean_of_all_stacks": {"electron_barrier_ev": 2.117, "hole_barrier_ev": 4.793, "percent_with_a_gap": 100.0}, "partly_crystallised": false, "strongest_bragg_peak_of_the_cations": 0.192, "closest_pair_across_without_hydrogen": {"atoms": "Se–O", "angstrom": 2.99}, "hydrogens_on_no_anion": 0, "oxygens_with_two_or_more_hydrogens": 1, "silicons_with_under_four_anions": 0, "quench_ps": 14.1, "structure_from_learned_potential": {"lattice_angstrom": [[11.46, 0.0, 0.0], [-5.73, 9.924, 0.0], [0.0, 0.0, 26.581]], "sites_fractional": [["Mo", 0.1653, 0.6581, 0.0473], ["Se", 0.8319, 0.3259, 0.9838], ["Se", 0.8325, 0.324, 0.108], ["Mo", 0.3318, 0.9923, 0.0473], ["Se", 0.9993, 0.6591, 0.9851], ["Se", 0.9984, 0.6586, 0.1095], ["Mo", 0.1669, 0.1589, 0.0465], ["Se", 0.8318, 0.8239, 0.9847], ["Se", 0.8321, 0.8269, 0.1093], ["Mo", 0.3314, 0.4937, 0.0481], ["Se", 0.9999, 0.1586, 0.9837], ["Se", 0.9989, 0.1588, 0.1059], ["Mo", 0.4994, 0.826, 0.0472], ["Se", 0.1673, 0.4941, 0.9841], ["Se", 0.1629, 0.4913, 0.1097], ["Mo", 0.499, 0.326, 0.0479], ["Se", 0.1648, 0.9911, 0.9848], ["Se", 0.1657, 0.9929, 0.1095], ["Mo", 0.6655, 0.6593, 0.0476], ["Se", 0.3333, 0.3292, 0.9863], ["Se", 0.3315, 0.3254, 0.1099], ["Mo", 0.8308, 0.9908, 0.0458], ["Se", 0.4986, 0.6588, 0.9855], ["Se", 0.4992, 0.6603, 0.11], ["Mo", 0.6656, 0.158, 0.0464], ["Se", 0.332, 0.8256, 0.9852], ["Se", 0.3322, 0.8258, 0.1095], ["Mo", 0.8325, 0.4922, 0.0471], ["Se", 0.4981, 0.1594, 0.9851], ["Se", 0.5, 0.1586, 0.1095], ["Mo", 0.9987, 0.8256, 0.0474], ["Se", 0.665, 0.4921, 0.9854], ["Se", 0.6665, 0.4926, 0.1098], ["Mo", 1.0, 0.3272, 0.0456], ["Se", 0.6645, 0.9915, 0.9838], ["Se", 0.6664, 0.9928, 0.1089], ["O", 0.1043, 0.5507, 0.8105], ["Al", 0.2987, 0.375, 0.7778], ["O", 0.2932, 0.5802, 0.4382], ["Si", 0.8575, 0.0185, 0.7008], ["O", 0.4448, 0.3702, 0.298], ["O", 0.9038, 0.1747, 0.6851], ["O", 0.061, 0.8797, 0.7114], ["O", 0.9515, 0.8626, 0.3126], ["Si", 0.572, 0.797, 0.6683], ["O", 0.8359, 0.7609, 0.6019], ["O", 0.6469, 0.981, 0.4843], ["O", 0.8251, 0.6241, 0.2571], ["Al", 0.3621, 0.4546, 0.2788], ["O", 0.0056, 0.2109, 0.3146], ["Al", 0.5891, 0.0657, 0.2679], ["O", 0.3102, 0.3182, 0.5965], ["Si", 0.4238, 0.761, 0.2988], ["Si", 0.6544, 0.5054, 0.5083], ["O", 0.0265, 0.9292, 0.5343], ["O", 0.6089, 0.5503, 0.6457], ["O", 0.16, 0.8002, 0.3874], ["O", 0.3624, 0.277, 0.801], ["O", 0.1944, 0.8295, 0.5522], ["O", 0.0552, 0.3917, 0.4604], ["O", 0.3109, 0.1806, 0.8927], ["Al", 0.7657, 0.1595, 0.8201], ["Si", 0.7941, 0.5345, 0.7253], ["Si", 0.6724, 0.6659, 0.6014], ["O", 0.1568, 0.0914, 0.3578], ["O", 0.5389, 0.6799, 0.7084], ["O", 0.7235, 0.1356, 0.7541], ["O", 0.9139, 0.1493, 0.4929], ["O", 0.1947, 0.3168, 0.4047], ["Al", 0.5006, 0.2479, 0.4513], ["O", 0.4901, 0.2741, 0.6255], ["O", 0.4588, 0.9687, 0.7525], ["Si", 0.4983, 0.2779, 0.2714], ["Al", 0.0624, 0.3122, 0.7073], ["O", 0.2107, 0.3484, 0.2523], ["O", 0.6867, 0.1536, 0.2169], ["O", 0.8906, 0.5507, 0.7713], ["O", 0.8665, 0.6374, 0.6808], ["O", 0.5233, 0.3439, 0.5134], ["O", 0.6319, 0.3267, 0.4026], ["O", 0.3959, 0.8437, 0.4598], ["O", 0.6618, 0.5457, 0.742], ["O", 0.7704, 0.6283, 0.3525], ["O", 0.838, 0.2782, 0.3794], ["Si", 0.178, 0.686, 0.5706], ["Si", 0.3009, 0.7871, 0.6768], ["O", 0.5729, 0.0439, 0.3995], ["Si", 0.7891, 0.9988, 0.5027], ["O", 0.8989, 0.1342, 0.8356], ["O", 0.1273, 0.2667, 0.7581], ["Si", 0.2016, 0.1767, 0.4099], ["Al", 0.6408, 0.9495, 0.3669], ["Al", 0.0135, 0.1127, 0.7995], ["O", 0.1143, 0.0878, 0.2625], ["O", 0.8037, 0.0055, 0.3847], ["O", 0.1014, 0.9212, 0.6216], ["O", 0.1602, 0.3201, 0.8649], ["O", 0.1099, 0.3478, 0.5515], ["Si", 0.99, 0.304, 0.5097], ["Al", 0.7353, 0.5135, 0.4004], ["Si", 0.8688, 0.4569, 0.5575], ["O", 0.1289, 0.6697, 0.467], ["Si", 0.1646, 0.4404, 0.4157], ["O", 0.6985, 0.0888, 0.3195], ["O", 0.4881, 0.8925, 0.2622], ["O", 0.3489, 0.0381, 0.8245], ["Si", 0.2807, 0.6907, 0.473], ["O", 0.6889, 0.9386, 0.6949], ["Si", 0.9843, 0.9247, 0.4729], ["Al", 0.4094, 0.2553, 0.5649], ["O", 0.0545, 0.1253, 0.5963], ["O", 0.2921, 0.0904, 0.5536], ["O", 0.7719, 0.395, 0.6044], ["Al", 0.9395, 0.4501, 0.3601], ["Si", 0.0457, 0.7051, 0.4278], ["O", 0.6199, 0.59, 0.5483], ["O", 0.6345, 0.3779, 0.2412], ["Si", 0.188, 0.9752, 0.6786], ["Si", 0.1712, 0.7855, 0.3271], ["O", 0.2292, 0.6958, 0.6277], ["O", 0.877, 0.3363, 0.53], ["Al", 0.6605, 0.2119, 0.3616], ["O", 0.9163, 0.5576, 0.4078], ["O", 0.7969, 0.5149, 0.5201], ["O", 0.8337, 0.8993, 0.4742], ["O", 0.8871, 0.4509, 0.2159], ["O", 0.9582, 0.175, 0.2204], ["Si", 0.555, 0.5477, 0.7034], ["O", 0.2966, 0.9261, 0.6725], ["Al", 0.3591, 0.289, 0.6596], ["O", 0.9079, 0.0013, 0.753], ["Al", 0.5897, 0.0249, 0.7114], ["Si", 0.8849, 0.6994, 0.3106], ["O", 0.0147, 0.6702, 0.3155], ["O", 0.4671, 0.853, 0.6674], ["Si", 0.5261, 0.9955, 0.4586], ["O", 0.2541, 0.1333, 0.6835], ["Al", 0.2661, 0.6399, 0.7853], ["O", 0.2719, 0.7352, 0.3112], ["O", 0.5134, 0.7968, 0.3493], ["Si", 0.9563, 0.4594, 0.7893], ["O", 0.3509, 0.2178, 0.4265], ["O", 0.502, 0.1118, 0.4799], ["O", 0.3607, 0.8067, 0.8257], ["Si", 0.1637, 0.948, 0.5634], ["Al", 0.8677, 0.1535, 0.3516], ["O", 0.0198, 0.5753, 0.5706], ["O", 0.6558, 0.5414, 0.4508], ["Si", 0.7916, 0.467, 0.2569], ["O", 0.7313, 0.3773, 0.7038], ["Si", 0.2843, 0.1371, 0.8323], ["O", 0.4092, 0.6205, 0.2778], ["O", 0.3917, 0.1744, 0.2304], ["O", 0.2563, 0.7006, 0.7262], ["O", 0.6021, 0.7567, 0.6145], ["O", 0.1026, 0.4782, 0.368], ["O", 0.6542, 0.1562, 0.6658], ["Al", 0.647, 0.2981, 0.645], ["Al", 0.9371, 0.8027, 0.6637], ["Al", 0.92, 0.9602, 0.59], ["O", 0.2758, 0.66, 0.5335], ["O", 0.9833, 0.7932, 0.4503], ["O", 0.095, 0.068, 0.4506], ["Si", 0.4501, 0.9821, 0.812], ["O", 0.2013, 0.9272, 0.3011], ["O", 0.1252, 0.0645, 0.8231], ["O", 0.9683, 0.3887, 0.732], ["O", 0.4088, 0.4094, 0.7082], ["Si", 0.1472, 0.2832, 0.5986], ["Al", 0.8027, 0.2605, 0.7088], ["O", 0.8125, 0.4184, 0.3132], ["O", 0.5423, 0.1814, 0.3061], ["Si", 0.0742, 0.209, 0.2629], ["O", 0.1559, 0.3538, 0.6525], ["O", 0.846, 0.3376, 0.822], ["O", 0.337, 0.5385, 0.7841], ["O", 0.7883, 0.9658, 0.5612], ["O", 0.5926, 0.0562, 0.8409], ["Si", 0.1041, 0.9927, 0.3097], ["O", 0.8915, 0.9376, 0.6589], ["H", 0.9796, 0.1639, 0.1862], ["H", 0.2964, 0.136, 0.2371], ["H", 0.7622, 0.1385, 0.2136], ["H", 0.8559, 0.3562, 0.2104], ["H", 0.3451, 0.7883, 0.8613], ["H", 0.0614, 0.2767, 0.865], ["H", 0.4017, 0.2523, 0.8981], ["H", 0.1815, 0.2638, 0.8857]]}, "structure_after_r2scan": {"lattice_angstrom": [[11.46, 0.0, 0.0], [-5.73, 9.924, 0.0], [0.0, 0.0, 26.581]], "sites_fractional": [["Mo", 0.1999, 0.6628, 0.048], ["Se", 0.8666, 0.3297, 0.9843], ["Se", 0.8668, 0.3273, 0.109], ["Mo", 0.3668, 0.996, 0.048], ["Se", 0.0334, 0.6628, 0.9855], ["Se", 0.0331, 0.6621, 0.1108], ["Mo", 0.2023, 0.1622, 0.0474], ["Se", 0.8665, 0.8273, 0.985], ["Se", 0.8663, 0.8302, 0.1104], ["Mo", 0.3667, 0.4977, 0.0486], ["Se", 0.0353, 0.1623, 0.9843], ["Se", 0.0342, 0.1621, 0.1073], ["Mo", 0.534, 0.8297, 0.0476], ["Se", 0.2017, 0.4982, 0.9851], ["Se", 0.1981, 0.4953, 0.1106], ["Mo", 0.5349, 0.3302, 0.0485], ["Se", 0.1991, 0.9933, 0.9858], ["Se", 0.2007, 0.9959, 0.1107], ["Mo", 0.7002, 0.6623, 0.0481], ["Se", 0.3694, 0.3334, 0.9869], ["Se", 0.3674, 0.3298, 0.1109], ["Mo", 0.8658, 0.9946, 0.0464], ["Se", 0.5335, 0.6625, 0.9856], ["Se", 0.534, 0.6639, 0.1108], ["Mo", 0.6998, 0.1619, 0.0469], ["Se", 0.3665, 0.8294, 0.9852], ["Se", 0.3674, 0.8295, 0.1105], ["Mo", 0.867, 0.4958, 0.0478], ["Se", 0.5324, 0.1632, 0.9852], ["Se", 0.5347, 0.1625, 0.1103], ["Mo", 0.033, 0.8288, 0.0483], ["Se", 0.7004, 0.496, 0.9855], ["Se", 0.7015, 0.4965, 0.1109], ["Mo", 0.0342, 0.3302, 0.0465], ["Se", 0.6993, 0.9952, 0.9841], ["Se", 0.7011, 0.9964, 0.1096], ["O", 0.0918, 0.548, 0.8117], ["Al", 0.2601, 0.3689, 0.7974], ["O", 0.2881, 0.5806, 0.4379], ["Si", 0.8455, 0.0151, 0.7006], ["O", 0.4392, 0.3703, 0.2965], ["O", 0.8949, 0.1726, 0.6862], ["O", 0.0504, 0.88, 0.7111], ["O", 0.9458, 0.8627, 0.3119], ["Si", 0.5614, 0.7944, 0.6677], ["O", 0.8295, 0.7645, 0.5999], ["O", 0.6401, 0.9814, 0.4832], ["O", 0.8153, 0.622, 0.2577], ["Al", 0.3568, 0.4551, 0.2775], ["O", 0.9971, 0.2088, 0.3139], ["Al", 0.5826, 0.0659, 0.2674], ["O", 0.2995, 0.3141, 0.5956], ["Si", 0.4163, 0.7604, 0.2986], ["Si", 0.6447, 0.5056, 0.5081], ["O", 0.0192, 0.9304, 0.5337], ["O", 0.6117, 0.5562, 0.6437], ["O", 0.1517, 0.8004, 0.3866], ["O", 0.3435, 0.2776, 0.8031], ["O", 0.1833, 0.8264, 0.5517], ["O", 0.053, 0.3913, 0.4607], ["O", 0.2856, 0.17, 0.8926], ["Al", 0.7547, 0.1577, 0.8212], ["Si", 0.7898, 0.5359, 0.7234], ["Si", 0.6659, 0.6695, 0.5996], ["O", 0.1511, 0.0908, 0.357], ["O", 0.5317, 0.6778, 0.7073], ["O", 0.714, 0.1329, 0.7549], ["O", 0.9078, 0.1488, 0.4925], ["O", 0.1896, 0.3168, 0.404], ["Al", 0.4942, 0.248, 0.4506], ["O", 0.4832, 0.2724, 0.6233], ["O", 0.4486, 0.9632, 0.7535], ["Si", 0.4918, 0.2769, 0.27], ["Al", 0.054, 0.3099, 0.7093], ["O", 0.204, 0.3483, 0.2526], ["O", 0.6812, 0.1557, 0.2173], ["O", 0.8834, 0.5516, 0.7704], ["O", 0.8663, 0.636, 0.6782], ["O", 0.5139, 0.3442, 0.5126], ["O", 0.625, 0.3268, 0.4022], ["O", 0.3889, 0.844, 0.4599], ["O", 0.6616, 0.553, 0.7399], ["O", 0.7655, 0.6312, 0.3533], ["O", 0.8319, 0.2781, 0.3793], ["Si", 0.1687, 0.6837, 0.5702], ["Si", 0.2892, 0.7831, 0.6771], ["O", 0.5643, 0.0442, 0.3988], ["Si", 0.7818, 0.9985, 0.5018], ["O", 0.8885, 0.1333, 0.8372], ["O", 0.106, 0.2619, 0.7633], ["Si", 0.195, 0.1759, 0.409], ["Al", 0.6324, 0.9494, 0.3664], ["Al", 0.9928, 0.1012, 0.7999], ["O", 0.1072, 0.0876, 0.2617], ["O", 0.7949, 0.0053, 0.3846], ["O", 0.0926, 0.9194, 0.6212], ["O", 0.1739, 0.3336, 0.8624], ["O", 0.0967, 0.3455, 0.5532], ["Si", 0.9822, 0.3034, 0.5093], ["Al", 0.7285, 0.5134, 0.4], ["Si", 0.8597, 0.4533, 0.5572], ["O", 0.1224, 0.6689, 0.4659], ["Si", 0.1596, 0.4405, 0.4153], ["O", 0.6916, 0.0896, 0.3194], ["O", 0.4818, 0.8927, 0.2626], ["O", 0.3401, 0.0405, 0.8233], ["Si", 0.2741, 0.6905, 0.4726], ["O", 0.6777, 0.9372, 0.6939], ["Si", 0.9772, 0.9245, 0.4724], ["Al", 0.4002, 0.2532, 0.5638], ["O", 0.0446, 0.1225, 0.5968], ["O", 0.2839, 0.0879, 0.5527], ["O", 0.7683, 0.3846, 0.6049], ["Al", 0.9325, 0.4496, 0.3598], ["Si", 0.0387, 0.7049, 0.4272], ["O", 0.6108, 0.5942, 0.5464], ["O", 0.6286, 0.3756, 0.24], ["Si", 0.1783, 0.9732, 0.6784], ["Si", 0.1636, 0.7849, 0.3262], ["O", 0.2182, 0.6932, 0.6277], ["O", 0.8672, 0.3367, 0.5262], ["Al", 0.6554, 0.2146, 0.3601], ["O", 0.9095, 0.5569, 0.4076], ["O", 0.7851, 0.5143, 0.5229], ["O", 0.8263, 0.8987, 0.4737], ["O", 0.8864, 0.4546, 0.218], ["O", 0.9529, 0.1761, 0.2191], ["Si", 0.5508, 0.547, 0.701], ["O", 0.2861, 0.9227, 0.6733], ["Al", 0.3523, 0.2866, 0.6584], ["O", 0.8882, 0.992, 0.7535], ["Al", 0.5801, 0.0221, 0.7126], ["Si", 0.8777, 0.6993, 0.3104], ["O", 0.0069, 0.6685, 0.3151], ["O", 0.4547, 0.8479, 0.668], ["Si", 0.519, 0.9961, 0.4579], ["O", 0.2462, 0.1312, 0.6824], ["Al", 0.2535, 0.6411, 0.7866], ["O", 0.2642, 0.7341, 0.311], ["O", 0.5042, 0.7963, 0.3496], ["Si", 0.945, 0.4578, 0.7891], ["O", 0.3437, 0.2164, 0.4262], ["O", 0.4959, 0.1127, 0.4798], ["O", 0.3469, 0.8064, 0.8272], ["Si", 0.1545, 0.9463, 0.563], ["Al", 0.8601, 0.1527, 0.3513], ["O", 0.0113, 0.5712, 0.5697], ["O", 0.6506, 0.5421, 0.4505], ["Si", 0.7842, 0.4656, 0.2569], ["O", 0.7243, 0.3771, 0.703], ["Si", 0.2691, 0.1331, 0.8317], ["O", 0.4027, 0.6205, 0.2775], ["O", 0.386, 0.1723, 0.2293], ["O", 0.243, 0.6967, 0.7267], ["O", 0.5929, 0.7576, 0.6134], ["O", 0.0958, 0.4783, 0.3681], ["O", 0.6421, 0.1527, 0.6672], ["Al", 0.6384, 0.2949, 0.6446], ["Al", 0.9289, 0.8015, 0.6626], ["Al", 0.9099, 0.9589, 0.5896], ["O", 0.2679, 0.6594, 0.5332], ["O", 0.9769, 0.7927, 0.4505], ["O", 0.088, 0.0676, 0.4497], ["Si", 0.4391, 0.9804, 0.8127], ["O", 0.1947, 0.9266, 0.3001], ["O", 0.1098, 0.059, 0.822], ["O", 0.9585, 0.3868, 0.7325], ["O", 0.4111, 0.4097, 0.7029], ["Si", 0.1373, 0.2805, 0.5995], ["Al", 0.7926, 0.2584, 0.7095], ["O", 0.8017, 0.4169, 0.3142], ["O", 0.5354, 0.1816, 0.3055], ["Si", 0.0669, 0.2089, 0.2621], ["O", 0.146, 0.3486, 0.654], ["O", 0.8331, 0.3359, 0.8213], ["O", 0.3206, 0.5365, 0.7876], ["O", 0.7794, 0.9657, 0.5604], ["O", 0.5813, 0.0548, 0.8414], ["Si", 0.0981, 0.9929, 0.3086], ["O", 0.8809, 0.935, 0.6588], ["H", 0.9782, 0.1676, 0.185], ["H", 0.2905, 0.1376, 0.2337], ["H", 0.7531, 0.1363, 0.2114], ["H", 0.8565, 0.362, 0.209], ["H", 0.3301, 0.788, 0.8629], ["H", 0.0761, 0.2977, 0.8645], ["H", 0.3781, 0.2214, 0.9034], ["H", 0.1968, 0.2806, 0.885]]}, "definitions": "The barrier for holes is the channel's valence edge less the insulator's, and that for electrons is the insulator's conduction edge less the channel's. By our own rule, the glass's valence edge passes over one filled level for every 20 anions, which in oxides usually puts it 0.2 to 0.7 eV under the highest, and with nitrogen can put it further. Its conduction edge passes over up to as many empty levels that are spread over fewer than ten atoms.", "run_times": ["r²SCAN and HSE06 on the channel in our DFT code, 2 runs (3 to 12 atoms): 10 to 58 s each on 16 vCPUs (AMD EPYC).", "melt, quench and vibrations of the glass with PET-MAD, 6 runs (112 atoms): 2,626 to 3,510 s each on 4 vCPUs (AMD EPYC).", "r²SCAN relaxation of the glass in our DFT code, 6 runs (112 atoms): 91 to 248 s each on 16 vCPUs (AMD EPYC, Intel Xeon).", "levels of the glass in our DFT code, once with HSE06 and twice with dielectric-dependent PBE0, 6 runs (112 atoms): 170 to 353 s each on 16 vCPUs (AMD EPYC, Intel Xeon).", "melt and quench of the film with PET-MAD, 16 runs (152 atoms): 1,633 to 2,027 s each on 4 vCPUs (AMD EPYC).", "relaxation of the sheet on the film with PET-MAD and D3, 16 runs (188 atoms): 135 to 854 s each on 4 vCPUs (AMD EPYC, Intel Xeon).", "r²SCAN+rVV10 relaxation of the stack in our DFT code, 16 runs (188 atoms): 65 to 359 s each on 16 vCPUs (AMD EPYC, Intel Xeon)."]}